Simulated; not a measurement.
{"formula": "BeSiAsP", "space_group": "I2_12_12_1", "property": "lattice thermal conductivity", "of": {"temperature_K": 300}, "method": {"name": "the phonons' Boltzmann equation with three-phonon, four-phonon and isotope scattering, and wave-like tunnelling between branches, on forces from r²SCAN", "program": "The DFT code, phono3py 4.13 and FourPhonon 1.3, with our own scripts for the force constants", "known_error": "In our test of r²SCAN near 300 K on 44 crystals that are bonded in three dimensions, it lay typically 13% above single crystals' measured values and 50% above polycrystals', and one in ten was off by a factor of 2."}, "notes": ["As and P are ordered here on sites with like surroundings, over which a real sample may mix them at random. The conductivity is the ordered model's. Scattering by disorder is left out, so the disordered alloy's may be several times lower, above all where it mixes unlike masses.", "The conductivity is a mean over directions, for the perfect lattice as it is at 0 K, whether or not that survives to this temperature.", "The force constants were fitted to the forces in 178 randomly displaced supercells, with Born charges found by perturbation theory with r²SCAN.", "The strongest bonds set the cubic forces' share, which says little of a loosely held atom.", "The carriers' medians are weighted by the heat that each mode carries, and that of the free path needn't be the product of the other two. These medians follow whichever modes still carry the heat, so more scattering can raise them.", "Branches are counted from the lowest at each wavevector.", "The phonons' mesh has 1,210 wavevectors, and a listed mode's share of the heat is that of all its equivalent wavevectors together. The modes nearest Γ also stand for the longer waves that the mesh misses, so their shares, and those of the lowest frequencies, depend on the mesh.", "The grains' walls are taken to scatter every phonon. The values by axis within one grain have the bulk crystal's tunnelling.", "Wavevectors q are in the reciprocal axes of the conventional cell.", "The remaining notes are on the crystal's structure and ground state.", "The gap in r²SCAN is typically 20 to 30% too narrow, by our tests."], "structure": {"cell": {"a": 5.221, "b": 5.233, "c": 10.416}, "sites": [["Be", "4c", 0, 0.25, 0.119], ["Si", "4c", 0, 0.25, 0.6213], ["As", "4a", 0.7692, 0, 0.25], ["P", "4b", 0.25, 0.0107, 0]], "relaxed_in": "r²SCAN", "starting_structure": "a calculated one from the Open Quantum Materials Database"}, "values": {"conductivity_W_per_m_K": 100, "conductivity_by_axis_W_per_m_K": {"a": 100, "b": 110, "c": 92}, "isotopically_pure_conductivity_W_per_m_K": 100, "conductivity_in_100_nm_grains_W_per_m_K": 22, "conductivity_by_axis_within_one_100_nm_grain_W_per_m_K": {"a": 25, "b": 26, "c": 17}, "frequency_below_which_heat_is_carried_in_100_nm_grains_cm-1": {"50%": 121, "90%": 205}, "percent_of_heat_by_the_lowest_three_branches_in_100_nm_grains": 57, "lattice_thermal_diffusivity_mm2_per_s": 55, "isochoric_heat_capacity_MJ_per_m3_K": 1.83, "heat_carriers": {"median_free_path_nm": 700, "median_speed_km_per_s": 3.8, "median_lifetime_ps": 170, "percent_of_heat_capacity_that_carries_half_the_heat": 1.4}, "frequency_below_which_heat_is_carried_cm-1": {"50%": 80, "90%": 175}, "percent_of_heat_by_frequency_cm-1": {"0 to 40": 12, "40 to 60": 14, "60 to 80": 24, "80 to 100": 19, "100 to 120": 12, "120 to 140": 4, "140 to 160": 3, "160 to 180": 3, "180 to 200": 5, "over 200": 5}, "percent_of_heat_by_branch": {"1": 39, "2": 26, "3": 19, "4": 2, "5": 2, "6": 1, "7 to 24": 11}, "modes_that_carry_the_most_heat": [{"branch": 1, "at": "q = (1/11, 0, 1/5)", "equivalent_wavevectors": 4, "frequency_cm-1": 33, "speed_km_per_s": 3.8, "lifetime_ps": 1000, "percent_of_heat": 2.3}, {"branch": 1, "at": "q = (0, 1/11, 1/5)", "equivalent_wavevectors": 4, "frequency_cm-1": 33, "speed_km_per_s": 3.7, "lifetime_ps": 940, "percent_of_heat": 2.0}, {"branch": 3, "at": "q = (0, 0, 1/5)", "equivalent_wavevectors": 2, "frequency_cm-1": 44, "speed_km_per_s": 6.8, "lifetime_ps": 460, "percent_of_heat": 2.0}, {"branch": 1, "at": "q = (1/11, 1/11, 0)", "equivalent_wavevectors": 4, "frequency_cm-1": 31, "speed_km_per_s": 3.7, "lifetime_ps": 940, "percent_of_heat": 1.9}, {"branch": 3, "at": "q = (0, 1/11, 0)", "equivalent_wavevectors": 2, "frequency_cm-1": 40, "speed_km_per_s": 6.8, "lifetime_ps": 450, "percent_of_heat": 1.7}, {"branch": 3, "at": "q = (1/11, 1/11, 1/5)", "equivalent_wavevectors": 8, "frequency_cm-1": 79, "speed_km_per_s": 7.2, "lifetime_ps": 120, "percent_of_heat": 1.7}, {"branch": 3, "at": "q = (1/11, 0, 0)", "equivalent_wavevectors": 2, "frequency_cm-1": 40, "speed_km_per_s": 6.7, "lifetime_ps": 440, "percent_of_heat": 1.7}, {"branch": 3, "at": "q = (1/11, 1/11, 0)", "equivalent_wavevectors": 4, "frequency_cm-1": 61, "speed_km_per_s": 7.0, "lifetime_ps": 210, "percent_of_heat": 1.5}], "heat_capacity_weighted_anharmonic_linewidth_percent_of_frequency": 0.27, "cubic_forces_at_classical_thermal_displacements_percent_of_harmonic": 14, "four_phonon_percent_of_heat_carrying_phonons_scattering": 7, "tunnelling_percent_of_conductivity": 0}, "ground_state": {"method": "r²SCAN", "program": "dft", "energy_above_hull_meV_per_atom": 8, "magnetic_order": "none"}, "notes_on_the_results": {"notes": ["The conductivity would be 8% higher without four-phonon scattering, and 1% lower in the relaxation-time approximation.", "Our own correction for the longest sound waves, which phono3py's mesh samples poorly, gives 10% of the conductivity.", "By the fitted force constants, the lowest optical mode at Γ is 161 cm⁻¹, with 43% of its kinetic energy on As, 34% on P and 17% on Si; and the lowest mode of the waves that double the cell, at q = (1/2, 1/2, 0), is 98 cm⁻¹, with 83% of its kinetic energy on As and 13% on Si.", "A separate calculation of its harmonic spectrum, by frozen waves, found no imaginary mode at its own wavevectors."]}, "run_times": {"this_property": ["Drawing of randomly displaced supercells: 1 s on 4 vCPUs (Intel Xeon).", "r²SCAN single point, 78 runs: from 7 s (24 atoms, 32 k-points) to 19 s (40 atoms, 24 k-points) on 16 vCPUs (AMD EPYC), summing to 14 min.", "r²SCAN single point, 104 runs: from 10 s (24 atoms, 16 k-points) to 27 s (40 atoms, 2×2×2 k-mesh) on 4 vCPUs (AMD EPYC), summing to 28 min.", "r²SCAN DFPT permittivity and Born charges with their ground state (8 atoms, 144 k-points, 9×9×9 k-mesh for the density and further k-points of its own for the field's response): 28 s on 16 vCPUs (AMD EPYC).", "phono3py and FourPhonon, phonon Boltzmann transport with three-phonon scattering and randomly sampled four-phonon processes, after a fit of force constants to given forces (8 atoms, 1,210 three-phonon q-points): 3.9 min on 16 vCPUs (Intel Xeon).", "Together these used 6.8 vCPU-hours."]}}